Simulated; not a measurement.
{"formula": "C15H10BrFO3S", "space_group": "P-1", "property": "band gap", "method": {"name": "HSE06, without phonons or spin–orbit coupling, but for the values that name the coupling", "program": "dft", "known_error": "In our tests on crystals of molecules or rare-gas atoms, HSE06's gap was 2 to 4.6 eV narrower than our G₀W₀'s and 3.8 narrower than one measured band gap, though 0.3 above one edge of absorption."}, "notes": ["Coordinates of k are in the reciprocal axes of the conventional cell."], "values": {"band_gap_eV": 4.14, "gap_type": "indirect, but nearly direct", "valence_top_at": "zone-boundary point k = (0.5, 0, 0)", "conduction_bottom_at": "zone-boundary point k = (0.5, 0.5, 0)", "least_direct_gap_eV": 4.17, "least_direct_gap_at": "zone-boundary point k = (0.5, 0.5, 0)", "band_gap_with_spin_orbit_eV": 4.14}, "structure": {"cell": {"a": 7.402, "b": 8.865, "c": 11.389, "alpha": 70.3, "beta": 78.04, "gamma": 68.85}, "sites": [["C", "2i", 0.0911, 0.3364, 0.394], ["C", "2i", 0.1178, 0.1794, 0.9345], ["C", "2i", 0.1177, 0.3842, 0.2641], ["C", "2i", 0.1245, 0.1313, 0.8291], ["C", "2i", 0.1966, 0.3644, 0.4672], ["C", "2i", 0.2193, 0.0577, 0.0311], ["C", "2i", 0.2326, 0.9673, 0.8248], ["C", "2i", 0.2574, 0.4633, 0.2051], ["C", "2i", 0.3275, 0.8927, 0.0282], ["C", "2i", 0.3319, 0.9278, 0.2157], ["C", "2i", 0.3314, 0.4477, 0.4075], ["C", "2i", 0.3444, 0.923, 0.3443], ["C", "2i", 0.3364, 0.8452, 0.9216], ["C", "2i", 0.3621, 0.4956, 0.2774], ["C", "2i", 0.4003, 0.811, 0.1497], ["H", "2i", 0.0363, 0.3055, 0.9409], ["H", "2i", 0.0313, 0.3585, 0.2119], ["H", "2i", 0.0439, 0.2208, 0.7515], ["H", "2i", 0.1729, 0.3242, 0.5683], ["H", "2i", 0.1976, 0.9551, 0.3924], ["H", "2i", 0.2853, 0.4981, 0.1038], ["H", "2i", 0.4096, 1.0163, 0.3431], ["H", "2i", 0.4125, 0.474, 0.4626], ["H", "2i", 0.4157, 0.7186, 0.9157], ["H", "2i", 0.4313, 0.7987, 0.3955], ["O", "2i", 0.2241, 0.0783, 0.1439], ["O", "2i", 0.3507, 0.4185, 0.6986], ["O", "2i", 0.365, 0.4563, 0.9038], ["S", "2i", 0.463, 0.4002, 0.7951], ["Br", "2i", 0.2328, 0.9064, 0.6796], ["F", "2i", 0.0433, 0.7404, 0.5478]], "relaxed_in": "r²SCAN+rVV10", "starting_structure": "a measured one from the Crystallography Open Database"}, "ground_state": {"method": "r²SCAN+rVV10", "program": "dft", "energy_above_hull_meV_per_atom": 278, "band_gap_eV": 3.42, "magnetic_order": "none"}, "notes_on_the_results": {"notes": ["Spin–orbit coupling doesn't change the gap in r²SCAN on this structure, and so is taken not to change HSE06's.", "The remaining notes are on the crystal's structure and ground state.", "Its volume ends 5% smaller than in the measured structure from which it began. The calculation leaves out thermal and zero-point expansion."]}, "run_times": {"this_property": ["HSE06 single point with band energies (62 atoms, 12 k-points, bands at 6 k-points): 59 s on 32 vCPUs (Intel Xeon).", "r²SCAN single point, 2 runs (62 atoms): 7 s (18 k-points) and 36 s (60 k-points) on 16 vCPUs.", "r²SCAN single point with band energies, 3 runs (62 atoms, 18 k-points): from 14 s (bands at 15 k-points) to 58 s (bands at 96 k-points) on 16 vCPUs (Intel Xeon), summing to 1.8 min.", "r²SCAN+SOC single point with band energies (62 atoms, 18 k-points, with a search for the band edges over many further k-points): 54 s on 16 vCPUs (Intel Xeon).", "Together these used 86 vCPU-minutes.", "Of these, the runs added for a study of the band edges with spin–orbit coupling (methods run: r²SCAN, r²SCAN+SOC) used 54 vCPU-minutes.", "A calculation may also rest on runs that weren't added for it."]}}